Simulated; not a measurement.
{"what": "The passage of one Re atom through monolayer 1H-MoS₂ with Re in place of one Mo.", "series": ["Metals through monolayer 1H-MoS₂ with Re in place of one Mo (the metal changes)", "Re through openings in monolayer 1H-MoS₂ (the opening changes)"], "method": "Plane-wave PAW DFT in our DFT code, with a smooth cutoff about 450 eV, Gaussian smearing of 0.01 eV, a dipole correction and a search for lower electronic states at each minimum and top. Structures, and every value that names no other method, are from r²SCAN+rVV10 on Γ alone, at its own lattice constant. The values of HSE06+rVV10, rev-vdW-DF2, RPBE are single points at those structures, and not their own minima or saddles. HSE06's rVV10 has our DFT code's own fitted damping. RPBE has no dispersion. Each value under energies includes the change that r²SCAN+rVV10 gave on a Γ-centred 3×3 k-mesh. The periodic cell is neutral, with one guest, and the sheet free-standing, with no substrate, metal film or field. Energies are static, with no zero-point or thermal terms, and with collinear spin and no spin–orbit coupling.", "search": "The learned potential PET-MAD-S 1.6 proposed the structures: it dropped the atom on up to ten spots of each face (or of one, where they're alike) and put it at 16 random places in the sheet, all within 2.4 Å of the defect's middle, and relaxed 14 ways through, of which 3 had their minima relaxed in DFT. The minima and tops given here were then relaxed in r²SCAN+rVV10, with every atom free and the cell fixed, the tops by a climbing elastic band. The atom was also dropped into the widest channel in r²SCAN+rVV10 itself. The path is the lowest over all those hops, which may be joined through copies by symmetry. Hops that looked far lower than the highest weren't climbed. No path was tried on which the atom stays behind in place of one of the sheet's, so a lower route may exist.", "lab_check": "The barriers are unchecked, as we found no measured one for a metal's passage through a known opening. Against related measurements, mostly on supported sheets or bulk crystals, r²SCAN+rVV10 missed two of our marks. Taking a top under the free atom's energy plus 0.3 eV as passable, it gave 4 of 5 reported outcomes (3 of them inferred with DFT's help), but not the only one that was blocked, Au at bilayer silica. For K on graphene it gave a binding 46% (0.46 eV) stronger, and a height just over 7% lower, than those on graphite, against marks of 25% and 7%. It met our marks on 6 bond lengths in graphene's holes (1.2% off on average; 4 are EXAFS fits of N-doped carbon powders) and on adatoms' sites and magnetism (5 of 6 right, but not Co's site).", "known_errors": "The search can miss a lower path or minimum. A second one, with other random starts and twice the effort, moved 5 of 58 random cases' barriers by over 0.1 eV: one down by 0.4 eV (53%), and four up by 8 to 14%. Another learned potential led DFT to a barrier over 0.1 eV lower in 2 of 27 (by 4 to 5%), and to such a deeper minimum in 1 of 28 (by 7% of its binding). Cells about twice as large moved 10 barriers by 0.05 eV on average (1.5% of their mean, but 45% of the smallest), and their binding energies by up to 7%, though the cases that depend most on the k-mesh weren't among them. In 4 cases VASP, on the same structures, differed by up to 0.02 eV in the barrier (at most 8%) and up to 0.13 eV in the binding energy (29% of that one).", "definitions": "A minimum counts if the guest has pulled none of the sheet's atoms from its place and lies within 3.2 Å of the defect's axis, or else only where no other was found. A landing is the lowest such one that an atom dropped from that side relaxed into, which can lie within the sheet, or at which the proposed paths stopped at over 2.1 Å from the middle on that side, if the way from there has the same top. A barrier is the path's top over that landing, so it leaves out the energy to get away again afterwards. The binding energy is the free atom's and the empty sheet's, less that of the deepest minimum that counts, which needn't lie on the path. A height is over the sheet's middle plane, as that lies about the atom. The solid metal is hcp Re.", "empty_sheet": {"cell": "Mo26S54Re1", "unstrained_lattice_constant_A": 3.172, "faces_are_alike": true, "widest_straight_channel_radius_to_the_nuclei_A": 1.83, "cell_moment_muB": {"r²SCAN+rVV10": 1.0, "HSE06+rVV10": 1.0, "rev-vdW-DF2": 1.0, "RPBE": 1.0}, "about_the_moments": "On the finer k-mesh r²SCAN+rVV10 gives the cell 0.78 μB, so these moments, and the splitting of any levels, come partly from the coarser one.", "highest_filled_and_lowest_empty_level_from_the_upper_vacuum_eV": {"r²SCAN+rVV10": [-4.59, -4.41], "HSE06+rVV10": [-4.72, -4.29]}, "about": "This is the lowest form that was found from starts near the plain cut. One whose atoms have hopped to other sites could be lower.", "largest_move_as_the_opening_relaxed_A": 0.03}, "free_atom_moment_muB": {"r²SCAN+rVV10": 5.0, "HSE06+rVV10": 5.0, "rev-vdW-DF2": 5.0, "RPBE": 5.0}, "outcome": "In r²SCAN+rVV10 the cell's moment is 2 μB at the upper landing and 0 at the top, so the barrier assumes that the spin changes freely on the way.", "energies": {"barrier_from_above_eV": {"r²SCAN+rVV10": 3.04, "HSE06+rVV10": 2.58, "rev-vdW-DF2": 2.77, "RPBE": 3.03}, "binding_energy_eV": {"r²SCAN+rVV10": 4.09, "HSE06+rVV10": 3.75, "rev-vdW-DF2": 4.13, "RPBE": 3.14}, "top_over_the_free_atom_eV": {"r²SCAN+rVV10": -1.05, "HSE06+rVV10": -1.17, "rev-vdW-DF2": -1.37, "RPBE": -0.11}, "deepest_minimum_over_the_solid_metal_eV": {"r²SCAN+rVV10": 3.87}, "top_over_the_solid_metal_eV": {"r²SCAN+rVV10": 6.91}, "deepest_minimum_over_an_adatom_on_the_perfect_sheet_eV": {"r²SCAN+rVV10": -2.4, "HSE06+rVV10": -2.43, "rev-vdW-DF2": -2.27, "RPBE": -2.16}, "top_over_an_adatom_on_the_perfect_sheet_eV": {"r²SCAN+rVV10": 0.64, "HSE06+rVV10": 0.15, "rev-vdW-DF2": 0.49, "RPBE": 0.86}}, "rates": {"about": "log₁₀ of the passages a second of an atom at the upper landing, by Arrhenius's law with an assumed, and not calculated, attempt frequency of 10¹³ per second. It leaves out getting away on the far side, and the atom's leaving by easier ways.", "at_100_C": {"r²SCAN+rVV10": -28.1, "HSE06+rVV10": -21.8, "rev-vdW-DF2": -24.4, "RPBE": -27.9, "spread_in_decades": 6.2}, "at_400_C": {"r²SCAN+rVV10": -9.8, "HSE06+rVV10": -6.3, "rev-vdW-DF2": -7.7, "RPBE": -9.7, "spread_in_decades": 3.4}}, "top_of_the_path": {"nearest_neighbours_A": {"S": [2.31, 2.37, 2.38, 2.44, 2.46], "Mo": [2.33, 2.48], "Re": [2.41]}, "guest_hirshfeld_moment_muB": 0.0, "guest_bader_charge_e": 0.81, "sheet_bonds_opened": ["Re–S from 2.38 to 2.94 Å", "Mo–Re from 3.18 to 4.32 Å", "Mo–Re from 3.18 to 4.16 Å", "Mo–S from 2.41 to 3.49 Å"], "largest_move_of_a_sheet_atom_A": 0.7, "cell_moment_muB": {"r²SCAN+rVV10": 0.0, "HSE06+rVV10": 0.0, "rev-vdW-DF2": 0.0, "RPBE": 0.0}, "highest_filled_and_lowest_empty_level_from_the_upper_vacuum_eV": {"r²SCAN+rVV10": [-5.08, -4.78], "HSE06+rVV10": [-5.4, -4.64]}, "energy_of_bending_the_sheet_alone_eV": 6.66}, "lower_minimum_with_an_atom_of_the_sheet_out_of_its_place": {"under_the_deepest_that_counts_eV": 0.36, "from_the_axis_A": 1.56, "nearest_neighbours_A": {"S": [2.11, 2.4, 2.52], "Re": [2.46], "Mo": [2.47, 2.9, 3.21]}, "sheet_bonds_opened": ["Mo–Re from 3.18 to 3.79 Å", "Re–S from 2.38 to 4.11 Å", "Mo–S from 2.41 to 4.07 Å", "Mo–S from 2.41 to 3.73 Å"]}, "structures": {"about": "Cartesian positions in Å, from r²SCAN+rVV10, of the guest and of 24 of the sheet's atoms about its way.", "cell": [[14.276, 8.242, 0.0], [-14.276, 8.242, 0.0], [0.0, 0.0, 17.0]], "empty": ["Mo 3.18 0.01 0.00", "S -3.18 1.84 1.56", "S -3.18 1.84 -1.56", "Re 0.00 0.00 0.00", "S 1.57 -0.91 1.54", "S 1.57 -0.91 -1.54", "Mo -1.60 2.75 0.00", "S 0.00 1.81 1.54", "S 0.00 1.81 -1.54", "Mo 1.60 2.75 0.00", "S 3.18 1.84 1.56", "S 3.18 1.84 -1.56", "Mo 0.00 -5.50 0.00", "Mo -1.58 -2.76 0.00", "S 0.00 -3.67 1.56", "S 0.00 -3.67 -1.56", "Mo 1.58 -2.76 0.00", "S 3.17 -3.66 1.56", "S 3.17 -3.66 -1.56", "S -3.17 -3.66 1.56", "S -3.17 -3.66 -1.56", "Mo -3.18 0.01 0.00", "S -1.57 -0.91 1.54", "S -1.57 -0.91 -1.54"], "top_of_the_path": ["Re -0.22 -1.72 0.33", "Mo 3.16 0.00 0.14", "S -3.16 1.92 1.59", "S -3.12 1.85 -1.50", "Re -0.06 0.68 0.16", "S 1.69 -1.08 1.74", "S 1.44 -0.92 -1.27", "Mo -1.57 2.97 0.08", "S 0.04 2.27 1.73", "S -0.02 2.12 -1.57", "Mo 1.60 2.91 0.03", "S 3.17 1.88 1.62", "S 3.13 1.79 -1.49", "Mo 0.00 -5.57 -0.08", "Mo -1.90 -3.20 -0.29", "S -0.04 -3.75 1.56", "S 0.14 -3.75 -1.58", "Mo 1.90 -2.99 0.09", "S 3.36 -3.84 1.68", "S 3.32 -3.75 -1.59", "S -3.29 -3.82 1.45", "S -3.48 -3.88 -1.85", "Mo -3.13 0.03 0.07", "S -1.45 -0.44 1.80", "S -1.64 -1.07 -1.44"]}, "run_times": ["relaxation with r²SCAN+rVV10 in our DFT code (3 atoms): 6 s on 8 vCPUs (AMD EPYC).", "starting structures, relaxed by the learned potential PET-MAD-S 1.6 (81 atoms): 41 s on 4 vCPUs (AMD EPYC).", "r²SCAN+rVV10 relaxations in our DFT code, with searches for lower electronic states, 21 runs (81 to 82 atoms): 72 to 4,060 s each on 16 vCPUs (AMD EPYC, AMD EPYC 9755, Intel Xeon).", "a search for resting places and paths, by the learned potential PET-MAD-S 1.6 (82 atoms): 4,171 s on 8 vCPUs (AMD EPYC).", "r²SCAN+rVV10 climbing elastic band in our DFT code, with a search for lower electronic states at its top, 10 runs (82 atoms): 425 to 3,164 s each on 16 vCPUs (AMD EPYC, AMD EPYC 9755, Intel Xeon).", "single points in our DFT code, with searches for lower electronic states, by r²SCAN+rVV10, rev-vdW-DF2, RPBE, 4 runs (1 to 82 atoms): 41 to 1,884 s each on 16 vCPUs (AMD EPYC, AMD EPYC 9755).", "HSE06+rVV10 single point in our DFT code, started from r²SCAN+rVV10's, with searches for lower electronic states, 2 runs (82 atoms): 43 to 70 s each on one H100.", "single points in our DFT code, with searches for lower electronic states, by r²SCAN+rVV10 (81 atoms): 271 s on 16 vCPUs (Intel Xeon).", "HSE06+rVV10 single point in our DFT code, started from r²SCAN+rVV10's, with searches for lower electronic states, 2 runs (1 to 81 atoms): 19 to 29 s each on one H200.", "r²SCAN+rVV10 relaxation of the solid metal in our DFT code (2 atoms): 11 s on 8 vCPUs (AMD EPYC)."]}